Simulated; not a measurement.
{"formula": "Ca3Pd2Sn3", "space_group": "C2/m", "property": "Mössbauer parameters", "of": {"nucleus": "119Sn"}, "method": {"name": "r²SCAN", "program": "dft", "known_error": "In our tests its isomer shifts missed 27 measured ones by 0.12 mm/s on average, and its splittings were typically a quarter off, and too large for tin(II)."}, "notes": ["The parameters are for atoms at rest. Velocities are for the γ ray of 23.87 keV. The splitting has the sign of eQVzz, for the excited level's tabulated quadrupole moment Q of −132 mb (Stone, IAEA, INDC(NDS)-0833, 2021). A site's number counts its element's sites in the structure's order.", "The isomer shift is against CaSnO₃ or SnO₂, from the density at the nucleus by a straight line that is fitted to the measured shifts of 27 sites. How well it ranks similar crystals hasn't been tested.", "Spin–orbit coupling is left out, which can move the gradients at and beside Sn. In our tests it moved some heavy elements' by next to nothing, and Bi's in Bi₂Se₃ by over half.", "Where the asymmetry is near 1, the signs and Vzz's axis say little."], "values": {"sites": {"Sn1": {"isomer_shift_mm_per_s": 2.31, "quadrupole_splitting_mm_per_s": 2.4, "Vzz_1e21_V_per_m2": -28.7, "asymmetry": 0.25, "Vzz_axis": "along b"}, "Sn2": {"isomer_shift_mm_per_s": 1.89, "quadrupole_splitting_mm_per_s": -1.51, "Vzz_1e21_V_per_m2": 16.4, "asymmetry": 0.85, "Vzz_axis": "at 90° to its shortest bond (to Pd)"}}, "mean_isomer_shift_mm_per_s": 2.03}, "structure": {"cell": {"a": 16.61, "b": 4.65, "c": 5.276, "beta": 101.28}, "sites": [["Ca", "2a", 0, 0, 0], ["Ca", "4i", 0.1553, 0, 0.5821], ["Pd", "4i", 0.2175, 0, 0.1085], ["Sn", "2d", 0, 0.5, 0.5], ["Sn", "4i", 0.3612, 0, 0.9169]], "relaxed_in": "r²SCAN", "starting_structure": "a calculated one from the Alexandria database"}, "ground_state": {"method": "r²SCAN", "program": "dft", "energy_above_hull_meV_per_atom": 78, "magnetic_order": "none"}, "notes_on_the_results": {"notes": ["By Löwdin's projections, Sn1's valence shell holds 1.57 s and 2.96 p electrons, of which the p orbital along the axis of Vzz holds 1.28 electrons, and the two across it 0.84 each on average; Sn2's valence shell holds 1.43 s and 3.06 p electrons, of which the p orbital along the axis of Vzz holds 0.93 electrons, and the two across it 1.06 each on average. These counts move charge from anions to cations, so they compare only between sites with like neighbours, and to about 0.03 electron. In our tests such counts followed large changes of a gradient, but not always those of about 10%. In a few test crystals an s electron was worth about +3.6 mm/s of shift, and a p electron −0.4."]}, "run_times": {"this_property": ["r²SCAN single point with electric field gradients, 2 runs (8 atoms): 15 s (960 k-points) and 19 s (2,080 k-points) on 16 vCPUs (AMD EPYC).", "r²SCAN single point (8 atoms, 480 k-points): 8 s on 16 vCPUs (AMD EPYC).", "Together these used 11 vCPU-minutes."]}}